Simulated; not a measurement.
{"formula": "CaCo3(CO3)4", "space_group": "P1", "property": "piezoelectric response", "method": {"name": "r²SCAN+U (U = 2.3 eV on Co), from the Berry phases and stresses of strained cells, the Born charges and the vibrations at Γ, at 0 K, with those charges from Berry phases, and with the electronic permittivity in HSE06, in its magnetic order", "program": "dft", "known_error": "In our tests of r²SCAN on three crystals like wurtzite, d₃₃ was 2 to 20% from the measured one, and a soft crystal's coefficients, or those whose electrons' and atoms' parts largely cancel, can be much further off; none of those tests was on a magnet."}, "notes": ["Perturbation theory here doesn't take r²SCAN with spin, so the electronic permittivity, on which k² and g rest in part, is HSE06's. In our tests HSE06's electronic permittivity was 5% below the measured one in MnO, and 7 to 25% below PBEsol+U's in four oxides.", "The coefficients are the independent ones of one domain, in Voigt's notation, with x along a and y in the plane of a and b. e is for a held strain, and d for a free crystal. Both change sign in the inverted crystal.", "The remaining notes are on the crystal's structure and ground state.", "In our tests on oxides, the gap in r²SCAN with a U missed measured ones by 0.5 eV on average, and was about as often too wide as too narrow.", "r²SCAN+U can choose the wrong magnetic order, or give one to a crystal that really has none.", "With a U, an order of the d orbitals can distort a crystal far more than it really does."], "caution": "The crystal's structure or ground state is in some doubt; see the notes after the results.", "values": {"largest_longitudinal_e_C_per_m2": 0.49, "largest_longitudinal_d_pC_per_N": 7.5, "largest_shear_d_pC_per_N": 17.6, "size_of_hydrostatic_d_pC_per_N": 0.9, "largest_longitudinal_g_mV_m_per_N": 86.0, "largest_thickness_coupling_k2_percent": 1.4, "largest_shear_thickness_coupling_k2_percent": 4.7, "largest_clamped_film_e31f_C_per_m2": 0.72, "largest_harvesting_figure_GPa": 6.4, "e_C_per_m2": {"e11": -0.11, "e12": 0.02, "e13": -0.05, "e14": 0.0, "e15": 0.22, "e16": -0.24, "e21": -0.22, "e22": 0.27, "e23": -0.02, "e24": -0.24, "e25": 0.17, "e26": 0.11, "e31": 0.01, "e32": -0.09, "e33": -0.14, "e34": 0.2, "e35": -0.13, "e36": -0.03}, "d_pC_per_N": {"d11": -0.6, "d12": -2.0, "d13": 2.2, "d14": -2.3, "d15": 8.6, "d16": -9.0, "d21": -0.5, "d22": 2.8, "d23": -1.9, "d24": -10.7, "d25": 9.3, "d26": 7.2, "d31": -0.3, "d32": 0.2, "d33": -0.6, "d34": 8.3, "d35": -8.5, "d36": -1.7}}, "structure": {"cell": {"a": 6.097, "b": 6.099, "c": 6.099, "alpha": 102.13, "beta": 102.98, "gamma": 103.73}, "sites": [["Ca", "1a", 0, 0, 0], ["Co", "1a", 0.4586, 0.0072, 0.5389], ["Co", "1a", 0.5341, 0.4643, 0.9921], ["Co", "1a", 0.993, 0.5451, 0.4528], ["C", "1a", 0.0398, 0.5043, 0.9533], ["C", "1a", 0.4959, 0.5068, 0.4949], ["C", "1a", 0.4958, 0.9615, 0.0381], ["C", "1a", 0.9527, 0.0473, 0.4951], ["O", "1a", 0.0276, 0.6263, 0.8061], ["O", "1a", 0.0863, 0.912, 0.4891], ["O", "1a", 0.1827, 0.3816, 0.9748], ["O", "1a", 0.3616, 0.64, 0.4964], ["O", "1a", 0.3785, 0.9779, 0.1873], ["O", "1a", 0.4901, 0.0962, 0.9011], ["O", "1a", 0.4976, 0.3708, 0.6302], ["O", "1a", 0.6169, 0.8173, 0.0183], ["O", "1a", 0.6291, 0.5092, 0.3589], ["O", "1a", 0.8118, 0.0292, 0.622], ["O", "1a", 0.9027, 0.5081, 0.0864], ["O", "1a", 0.9663, 0.1936, 0.3721]], "relaxed_in": "r²SCAN+U (U = 2.3 eV on Co)", "starting_structure": "a calculated one from the Alexandria database"}, "ground_state": {"method": "r²SCAN+U", "program": "dft", "energy_above_hull_meV_per_atom": 23, "magnetic_order": "antiferromagnetic", "kind_of_order_is_decided_in_this_method": false}, "notes_on_the_results": {"notes": ["Elastic constants, with the atoms free and no field: C₁₁ = 224, C₁₂ = 89.2, C₁₃ = 85.0, C₂₂ = 202, C₂₃ = 88.2, C₃₃ = 183, C₄₄ = 39.5, C₅₅ = 33.4 and C₆₆ = 35.2 GPa, among others.", "The longitudinal e is largest in size along (x, y, z) = (0.03, −0.80, 0.60), at −0.49 C/m². Of that, +0.25 comes from the electrons with the atoms held, and −0.74 from the atoms' shifts.", "A plate's most nearly longitudinal thickness vibration has a coupling k² of up to 1.4%, with the plate's normal along (x, y, z) = (0.03, −0.80, 0.60). Along it, the static permittivity with the cell held is 8.9, and the stiffness against stretching is 218 GPa. A shear thickness vibration's k² is up to 4.7%, with the normal along (x, y, z) = (−0.29, −0.37, 0.88). Its motion is along (x, y, z) = (0.79, −0.62, 0.02), with an e of 0.38 C/m² in size and a stiffness at zero field of 36.6 GPa. The static permittivity along that normal is 9.2.", "In a film that its substrate holds in the plane, the transverse coefficient e₃₁,f, which is the charge on its faces for a stretch in the plane, is up to 0.72 C/m² in size, with the film's normal along (x, y, z) = (−0.03, −0.93, 0.36). With that normal, e₃₁,f is +0.72 C/m² for a stretch along (x, y, z) = (0.72, −0.27, −0.64), against +0.07 for one across that. Of the +0.72, −0.39 comes from the electrons with the atoms held, and +1.11 from the atoms' shifts. The harvesting figure e₃₁,f²/ε is up to 6.4 GPa, with the normal along (x, y, z) = (−0.02, −0.91, 0.41), where the film's relative permittivity is 9.1.", "In size, the largest longitudinal d is 7.5 pC/N, along (x, y, z) = (0.04, −0.79, 0.62). The largest voltage coefficient g of a plate with electrodes on its faces, which is d over the free crystal's permittivity, both along its normal, is 86.0 mV m/N, along (x, y, z) = (0.05, −0.79, 0.62). The largest shear coefficient of any cut is 17.6 pC/N in size, with the field along (x, y, z) = (0.53, 0.80, −0.30), and the shear in the plane normal to the field. The hydrostatic coefficient, which is the polarisation that an equal pressure on all sides gives, is 0.9 pC/N in size.", "A comparison in PBEsol, with a U of 3.32 eV on Co, on the crystal relaxed again, gave no result. One of its runs stopped before its end. That relaxation, and any run in PBEsol with phonons or Berry phases, count in this record's times, but not in its values.", "The remaining notes are on the crystal's structure and ground state.", "The crystal's relaxation began in space group R32 with 20 atoms in the primitive cell, and didn't keep that symmetry.", "The magnetic order is undecided, since the lowest states are too close to rank with confidence.", "The gap depends on the order: in r²SCAN+U and on the same k-points, another state, with a net moment of 3.0 μB per formula unit, has a gap that is 0.16 eV narrower."]}, "run_times": {"this_property": ["r²SCAN+U finite-difference Γ-point phonons with their ground state (40 atoms, 24 k-points, spin-polarised): 2.4 h on 16 vCPUs (Intel Xeon).", "r²SCAN+U single point with Berry-phase polarisation, 134 runs (40 atoms, spin-polarised): from 21 s (32 k-points) to 3.4 min (48 k-points) on 16 vCPUs, summing to 2.5 h.", "HSE06 single point (40 atoms, 9 k-points, spin-polarised): 20 min on 16 vCPUs (Intel Xeon).", "HSE06 DFPT permittivity and Born charges with their ground state (40 atoms, 9 k-points, further k-points of its own for the field's response, spin-polarised): 5.1 min on 32 vCPUs (AMD EPYC).", "PBEsol+U single point, 2 runs (40 atoms, 24 k-points, spin-polarised): 24 to 33 s each on 16 vCPUs (AMD EPYC).", "PBEsol+U search for the lowest filling of the orbitals (40 atoms, 9 k-points, spin-polarised, light settings): 4.8 min on 4 vCPUs (AMD EPYC).", "PBEsol+U relaxation, 2 runs (40 atoms, spin-polarised): 58 s (24 k-points, 7 steps) and 74 s (108 k-points, 2 steps) on 16 vCPUs (AMD EPYC).", "PBEsol+U single point with band energies, 2 runs (40 atoms, 108 k-points, spin-polarised): 86 s (bands at 48 k-points) and 2.2 min (bands at 107 k-points) on 16 vCPUs (AMD EPYC).", "PBEsol+U DFPT Γ-point phonons, permittivity and Born charges with their ground state, unfinished (40 atoms, 40 k-points, spin-polarised): 3.0 h on 16 vCPUs (AMD EPYC).", "Together these used 136 vCPU-hours."]}}